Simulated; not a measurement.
{"formula": "C14H16AlNS2", "space_group": "P-1", "property": "relaxed structure and formation energy", "method": {"name": "r²SCAN+rVV10", "program": "dft", "known_error": "On molecular and organic crystals with hydrogen in our tests, none with a Hubbard U, it put 14 formation energies 0.1 eV per atom below their measured enthalpies, and made volumes 5% too small, on average. Its competing phases and elements may have used any of our builds. Put on one zero, their energies agreed within 0.13 meV per atom in nine of ten, but about one magnetic run in fifty ended in another state."}, "notes": ["The hull is built from a list of measured and predicted phases of these elements, in the same method. Most of those were relaxed by a learned potential and then loosely by DFT, which in a few left the potential's cell as it was.", "The formation energy leaves out zero-point energy, which matters with so much hydrogen.", "The cohesive energy is relative to free atoms, and not to free molecules.", "An organic compound can lie far above the hull and still keep, since its bonds change only over high barriers.", "The groups are judged by their atoms' distances, and leave out bonds to metals.", "A label such as H1 counts that element's sites, in the structure's order.", "Our list of phases has no other structure of this formula, so none was compared.", "In a crystal of molecules, the gap in r²SCAN+rVV10 was typically 35 to 45% narrower than by G₀W₀ in our tests."], "values": {"formation_energy_eV_per_atom": -0.035, "energy_above_hull_meV_per_atom": 232, "cohesive_energy_eV_per_atom": 4.74, "band_gap_eV": 2.71, "gap_is_direct": true, "least_direct_gap_eV": 2.71, "density_g_per_cm3": 1.37, "volume_Å3_per_atom": 10.29, "magnetic_order": "none", "covalent_groups_of_non_metals_per_formula_unit": {"C11H7NS2": 1, "CH3": 3}, "dimensions_of_bonding": 0, "is_polar": false, "nearest_neighbours_Å": {"H–C": 1.08, "N–C": 1.33, "C–C": 1.37, "C–S": 1.71, "Al–C": 1.98}, "neighbours": {"N": "2 C at 1.33 and 1.39 Å (111° apart) and 1 Al at 2.06 Å", "H1, H2, H3, H4, H5, H6, H7, H8, H9, H10, H11, H12, H13, H14, H15 and H16": "1 C at 1.08 to 1.10 Å", "Al": "3 C (1 at 1.98 and 2 at 1.99 Å) and 1 N at 2.06 Å [AlC₃N tetrahedron, angles 105 to 116°]", "C1, C5, C6, C8, C9 and C10": "1 H at 1.08 Å and 2 C at 1.37 to 1.41 Å (C–C–C 112 to 121°)", "C2": "1 N at 1.39 Å and 2 C at 1.40 and 1.41 Å", "C3 and C7": "2 C at 1.38 to 1.43 Å (122 to 127° apart) and 1 S at 1.73 Å", "C4": "1 N at 1.33 Å, 1 C at 1.43 Å (N–C–C 125°) and 1 S at 1.73 Å", "C11, C13 and C14": "3 H at 1.09 to 1.10 Å and 1 Al at 1.98 to 1.99 Å", "C12": "1 H at 1.08 Å, 1 C at 1.37 Å and 1 S at 1.71 Å (C–C–S 112°)", "S1 and S2": "2 C at 1.71 to 1.73 Å (90 to 92° apart)"}, "lowest_mixture_of_other_formulas": [{"formula": "CH4", "space_group": "I-43m", "share_of_atoms": 0.441, "formation_energy_eV_per_atom": -0.258, "structure_is_from": "the Materials Project"}, {"formula": "C", "share_of_atoms": 0.324}, {"formula": "(NH4)2S", "space_group": "Fm-3m", "share_of_atoms": 0.162, "formation_energy_eV_per_atom": -0.377, "structure_is_from": "OQMD"}, {"formula": "Al2S3", "space_group": "I4_1/amd", "share_of_atoms": 0.073, "formation_energy_eV_per_atom": -1.26, "structure_is_from": "the Materials Project"}], "energy_above_that_mixture_meV_per_atom": 232}, "structure": {"cell": {"a": 8.129, "b": 8.98, "c": 10.216, "alpha": 88.42, "beta": 83.54, "gamma": 70.83}, "sites": [["N", "2i", 0.0511, 0.2191, 0.3869], ["H", "2i", 0.0179, 0.3682, 0.8842], ["H", "2i", 0.043, 0.9614, 0.813], ["H", "2i", 0.183, 0.1614, 0.0254], ["H", "2i", 0.2202, 0.4899, 0.2507], ["H", "2i", 0.214, 0.8529, 0.2618], ["H", "2i", 0.2047, 0.9207, 0.0281], ["H", "2i", 0.1863, 0.3377, 0.0911], ["H", "2i", 0.2701, 0.1473, 0.7894], ["H", "2i", 0.2941, 0.0654, 0.5571], ["H", "2i", 0.3571, 0.8424, 0.3805], ["H", "2i", 0.3847, 0.1899, 0.0388], ["H", "2i", 0.3819, 0.6241, 0.0604], ["H", "2i", 0.4368, 0.8231, 0.2128], ["H", "2i", 0.4319, 0.3216, 0.3291], ["H", "2i", 0.4181, 0.8628, 0.7142], ["H", "2i", 0.4751, 0.1725, 0.4469], ["Al", "2i", 0.2817, 0.1186, 0.2684], ["C", "2i", 0.0261, 0.3354, 0.7818], ["C", "2i", 0.0544, 0.2469, 0.5196], ["C", "2i", 0.0922, 0.6304, 0.4239], ["C", "2i", 0.0995, 0.6933, 0.6541], ["C", "2i", 0.1071, 0.5844, 0.2931], ["C", "2i", 0.1219, 0.8487, 0.8482], ["C", "2i", 0.154, 0.7097, 0.78], ["C", "2i", 0.1694, 0.2099, 0.7279], ["C", "2i", 0.1845, 0.164, 0.5976], ["C", "2i", 0.2098, 0.8273, 0.9617], ["C", "2i", 0.2524, 0.2098, 0.0893], ["C", "2i", 0.3073, 0.6728, 0.9793], ["C", "2i", 0.3252, 0.8885, 0.2827], ["C", "2i", 0.4553, 0.1952, 0.3433], ["S", "2i", 0.2411, 0.5624, 0.538], ["S", "2i", 0.2927, 0.5529, 0.8576]], "relaxed_in": "r²SCAN+rVV10", "before_relaxation": {"source": "a measured one from the Crystallography Open Database", "space_group": "P-1", "cell": {"a": 8.296, "b": 9.28, "c": 10.392, "alpha": 87.69, "beta": 84.94, "gamma": 71.09}, "sites": [["N", "2i", 0.0506, 0.2265, 0.3867], ["H", "2i", 0.0139, 0.3713, 0.8617], ["H", "2i", 0.0631, 0.9592, 0.813], ["H", "2i", 0.1437, 0.1971, 0.0635], ["H", "2i", 0.2103, 0.5106, 0.2671], ["H", "2i", 0.2103, 0.8841, 0.2687], ["H", "2i", 0.2143, 0.9067, 0.0144], ["H", "2i", 0.2278, 0.3224, 0.0973], ["H", "2i", 0.255, 0.1797, 0.7801], ["H", "2i", 0.2844, 0.1061, 0.5643], ["H", "2i", 0.3239, 0.8778, 0.3868], ["H", "2i", 0.3458, 0.1623, 0.0386], ["H", "2i", 0.3645, 0.6459, 0.052], ["H", "2i", 0.4124, 0.8486, 0.2428], ["H", "2i", 0.4166, 0.3111, 0.3314], ["H", "2i", 0.4406, 0.8513, 0.6934], ["H", "2i", 0.4436, 0.1807, 0.4406], ["Al", "2i", 0.2751, 0.1263, 0.273], ["C", "2i", 0.0217, 0.3418, 0.7743], ["C", "2i", 0.0536, 0.256, 0.5183], ["C", "2i", 0.0936, 0.6327, 0.4297], ["C", "2i", 0.1002, 0.6966, 0.6551], ["C", "2i", 0.1108, 0.5874, 0.3011], ["C", "2i", 0.1277, 0.8613, 0.8431], ["C", "2i", 0.1547, 0.716, 0.7803], ["C", "2i", 0.1668, 0.2279, 0.7251], ["C", "2i", 0.185, 0.1837, 0.5973], ["C", "2i", 0.2155, 0.829, 0.9572], ["C", "2i", 0.2442, 0.213, 0.0957], ["C", "2i", 0.3005, 0.6816, 0.9791], ["C", "2i", 0.3098, 0.9065, 0.2956], ["C", "2i", 0.4452, 0.2012, 0.3473], ["S", "2i", 0.2423, 0.5751, 0.5445], ["S", "2i", 0.282, 0.5661, 0.8643]]}}, "measured": ["Measured at 200 K: a = 8.296 Å, b = 9.280 Å, c = 10.392 Å, α = 87.69°, β = 84.94° and γ = 71.09° (Huang et al., Polym. Chem., 2016; COD 1543388). The relaxed volume is 7.2% smaller. In the measured cell, the relaxed fractional coordinates put every atom but H within 0.22 Å of its measured place, and every H within 0.54 Å. A measured place of H is often rough, above all where it was found with X-rays, which hardly see H and put it too near the atom that it is bonded to."], "notes_on_the_results": {"notes": ["DFT reaches this structure both by itself and after a learned potential has taken the relaxation's first steps. No distortion of lower symmetry was looked for, except any that an order of spins or orbitals brings, so the crystal may be unstable against one.", "Its volume ends 7% smaller than in the measured structure from which it began. The calculation leaves out thermal and zero-point expansion.", "The strongest bonds, judged by their lengths, form separate AlC₁₄NH₁₆S₂ groups, and the shortest contact between those is H–H at 2.10 Å. Between atoms other than H it is C–C at 3.42 Å.", "The formation energy is relative to N₂ molecules, H₂ molecules, fcc Al, graphite and orthorhombic S₈.", "No moments survive from a start with parallel spins.", "The band gap is direct, at the zone-boundary point k = (0.5, 0.5, 0). Here k is in the reciprocal axes of the conventional cell."]}, "run_times": {"relaxation_and_ground_state": ["The learned potential PET-MAD, first guess at the structure, which DFT may not use (68 atoms): 71 s on 4 vCPUs (AMD EPYC).", "r²SCAN+rVV10 single point, 2 runs (68 atoms, 18 k-points, spin-polarised): 29 to 52 s each on 16 vCPUs (Intel Xeon).", "r²SCAN+rVV10 relaxation, 6 runs (68 atoms): from 21 s (18 k-points, 2 steps) to 60 s (60 k-points, 2 steps) on 16 vCPUs, summing to 3.4 min.", "r²SCAN+rVV10 single point with band energies, 3 runs (68 atoms, 18 k-points): from 9 s (bands at 24 k-points) to 35 s (bands at 45 k-points) on 16 vCPUs, summing to 60 s.", "Together these used 97 vCPU-minutes."]}}